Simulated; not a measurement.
{"formula": "Ba2GaGeN", "space_group": "P2_1/m", "property": "surface energy and work function", "of": {"face": "(1 0 0)", "termination": "BaN, with Ba at 0.11 Å beneath it as cut"}, "method": {"name": "r²SCAN+rVV10 on a slab", "program": "dft", "known_error": "In our r²SCAN tests, work functions were 0.2 eV too low on average and up to 0.7 (37 faces of 16 crystals), and five elements' mean surface energies within 21% of measurement; compounds' are untested."}, "notes": ["The surface stress is rough: in our test on one face of a metal, it went from 0.8 to 1.9 N/m with the mesh and the thickness.", "The cut breaks 5.2 Ba–Ge (3.67 Å) and 5.2 Ba–N (2.68 Å) bonds per nm², for the two new faces together.", "The slab is bare and stoichiometric. A learned potential (PET-OMat) chose its cut and starting positions, from which r²SCAN+rVV10 relaxed it. A reconstruction may have been missed, and no other thickness was tried."], "caution": "The crystal's structure or ground state is in some doubt; see the notes after the results.", "structure": {"cell": {"a": 7.246, "b": 4.184, "c": 9.265, "beta": 108.86}, "sites": [["Ba", "2e", 0.1887, 0.25, 0.3819], ["Ba", "2e", 0.2033, 0.25, 0.9609], ["Ga", "2e", 0.5398, 0.25, 0.754], ["Ge", "2e", 0.6575, 0.25, 0.297], ["N", "2e", 0.8146, 0.25, 0.8281]], "relaxed_in": "r²SCAN+rVV10", "starting_structure": "a measured one from the Crystallography Open Database", "slab": {"atoms": 20, "thickness_A": 13.7, "surface_cell": {"a": 4.18, "b": 9.26, "gamma": 90.0}}}, "values": {"surface_energy_J_per_m2": 0.52, "work_function_eV": 1.7, "tensile_surface_stress_averaged_over_directions_N_per_m": 1.1, "outer_atoms_move_out_from_slab_middle_A": {"Ba": -0.04, "N": -0.08}}, "ground_state": {"method": "r²SCAN+rVV10", "program": "dft", "energy_above_hull_meV_per_atom": 0, "magnetic_order": "none"}, "notes_on_the_results": {"notes": ["The slab has a gap of 0.19 eV, at whose middle the Fermi level is taken.", "The remaining notes are on the crystal's structure and ground state.", "In r²SCAN+rVV10, a gap as narrow as this crystal's is often half the real one, or less."]}, "run_times": {"this_property": ["The learned potential PET-OMat, first guess at the structure, which DFT may not use (10 atoms): 10 s on 4 vCPUs (AMD EPYC).", "The learned potential PET-OMat, screening and relaxations of candidate slabs, 3 runs (at most 128 atoms): from 30 s (1 face) to 3.3 min (14 faces) on 16 vCPUs (Intel Xeon), summing to 4.7 min.", "r²SCAN+rVV10 relaxation in a fixed cell, 3 runs (20 atoms, cell with vacuum): from 22 s (36 k-points, 4 steps) to 47 s (36 k-points, 7 steps) on 16 vCPUs (AMD EPYC), summing to 99 s.", "r²SCAN+rVV10 single point, 6 runs: from 15 s (10 atoms, 832 k-points) to 34 s (20 atoms, 104 k-points, cell with vacuum) on 16 vCPUs (AMD EPYC), summing to 2.4 min.", "r²SCAN+rVV10 single point with band energies, 3 runs (20 atoms, cell with vacuum): from 42 s to 57 s (both of those: 78 k-points, bands at 21 k-points) on 16 vCPUs (AMD EPYC), summing to 2.5 min.", "Together these used 3.0 vCPU-hours.", "These runs were for 3 cuts of its faces together."]}}